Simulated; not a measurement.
{"formula": "Y3Pt2", "space_group": "R-3", "property": "optical response and colour of a metal", "method": {"name": "r²SCAN", "program": "dft", "known_error": "In our tests on 21 metals, its reflectance near 633 nm missed the measured one by 4 percentage points in the median, but by 19 to 28 in copper, TiN and AuAl₂, and in an earlier test by 38 in VN."}, "notes": ["The spectrum is that of independent particles, without local fields or spin–orbit coupling. The free electrons' damping isn't calculated, but taken as 0.1 eV. The transitions between bands are smeared by 0.1 eV, and their lifetimes, which would smooth peaks and dips, are left out.", "A reflectance is a flat surface's at normal incidence, and the colour is that of its mirror reflection in daylight. They and ε are means over polarisations. The film is free-standing and has that mean ε, and the sunlight is AM1.5G. The sphere is far smaller than the wavelength, and a value for a range is a mean over photon energy. The dip is the lowest clear local minimum from 390 to 750 nm, and its place is only rough.", "The lowest plasmon is taken as the first energy at which ε₁ rises through zero with an ε₂ under 2, or under 5 if that zero is sharp. The strongest peak of energy loss can lie far higher. Over 8 eV ε₁ often grazes zero, so the plasmon can be many eV wide, and another zero could have counted. Its energy hasn't been tested against measurement."], "structure": {"cell": {"a": 8.695, "c": 16.728}, "sites": [["Y", "3a", 0, 0, 0], ["Y", "6c", 0, 0, 0.1985], ["Y", "18f", 0.0085, 0.259, 0.5924], ["Pt", "18f", 0.0165, 0.6177, 0.5707]], "relaxed_in": "r²SCAN", "starting_structure": "a guess, made by putting other elements into another crystal's structure, and relaxing or resizing it with learned potentials"}, "values": {"unscreened_plasma_energy_of_free_electrons_eV": 1.84, "least_unscreened_plasma_energy_over_polarisations_eV": 1.75, "polarisation_of_plasmon_and_onset": "along c", "lowest_plasmon_eV": 12.09, "interband_onset_eV": null, "reflectance_percent": {"450 nm": 44, "550 nm": 55, "633 nm": 56, "650 nm": 56}, "permittivity_at_633_nm": {"ε1": -4.1, "ε2": 16}, "dip_in_reflectance": {"wavelength_nm": 400, "reflectance_percent": 33}, "interband_ε2": {"0.5 eV": 86, "0.75 eV": 52, "1 eV": 39, "1.25 eV": 29, "1.5 eV": 24, "2 eV": 16, "3 eV": 6.9, "5 eV": 8.1}, "plasmonic_quality_−ε1/ε2_at_633_nm": 0.25, "colour_CIELAB": {"L*": 78, "a*": -2, "b*": 11, "C*": 11}, "sunlight_absorbed_by_an_opaque_piece_percent": 42, "daylight_through_a_10_nm_film_percent": 32, "width_of_hyperbolic_range_eV": 0.0, "absorption_of_a_small_sphere_in_water_um2_per_um3": {"400 to 700 nm": 24, "700 to 1350 nm": 5.6}, "mean_interband_ε2_from_800_to_2500_nm": 42}, "ground_state": {"method": "r²SCAN", "program": "dft", "energy_above_hull_meV_per_atom": 11, "magnetic_order": "none"}, "notes_on_the_results": {"notes": ["The free electrons' plasma energy is 1.84 eV (1.7 across c and 2.0 along c). The plasmon is given for light polarised along c, where the crystal conducts best. That polarisation's ε₁ first rises through zero at 0.76 eV, but with an ε₂ of 42 that is too damped to count as a plasmon. The lowest zero that is sharp, or has little loss, is the plasmon at 12.09 eV.", "Up to 8 eV, the mean ε₂ of the transitions between bands has a local peak of 10 at 4.2 eV. For light polarised along c, the ε₂ of the transitions between bands is already over 1 at 0.3 eV, the lowest energy that is looked at, so no onset is given. A clear window, in which it stays under 1 just above the plasmon, is looked for only where the plasmon lies under 5 eV.", "Between 0.5 and 5 eV, a small sphere of it in water absorbs with its most prominent peak at 2.90 eV, where its cross-section for each volume is 37 μm² per μm³ and ε is −0.31 + 6.7i for the polarisation that absorbs most. By 5 eV that cross-section has risen further, to 65. The sphere's plasmon needs ε₁ near −3.5 and a small ε₂.", "From 3.35 eV to 3.93 eV, ε₁ is negative for one polarisation and positive for another, and that is the widest of several such stretches. But to count as hyperbolic it has to be larger in size than ε₂ in both, and no such range is 0.05 eV wide. Within that stretch it comes nearest at 3.76 eV, where ε is 3.0 + 9.9i across c and −1.1 + 8.7i along c."]}, "run_times": {"this_property": ["r²SCAN single point with independent-particle optics (15 atoms, 162 k-points, 282 bands, k·p interpolation between the k-points): 31 s on 16 vCPUs (AMD EPYC)."]}}